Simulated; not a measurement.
{"formula": "Nb2O3", "space_group": "C2/c", "property": "surface energy and work function", "of": {"face": "(1 0 0)", "termination": "O, with Nb at 0.81 Å beneath it as cut"}, "method": {"name": "r²SCAN on a slab", "program": "dft", "known_error": "In our r²SCAN tests, work functions were 0.2 eV too low on average and up to 0.7 (37 faces of 16 crystals), and five elements' mean surface energies within 21% of measurement; compounds' are untested."}, "notes": ["The surface stress is rough: in our test on one face of a metal, it went from 0.8 to 1.9 N/m with the mesh and the thickness.", "The cut breaks 14.8 Nb–O (2.14 Å) bonds per nm², for the two new faces together.", "The slab is bare and stoichiometric. A learned potential (PET-OMat) chose its cut and starting positions, from which r²SCAN relaxed it. A reconstruction may have been missed, and no other thickness was tried."], "caution": "The crystal's structure or ground state is in some doubt; see the notes after the results.", "structure": {"cell": {"a": 9.343, "b": 5.236, "c": 5.179, "beta": 116.91}, "sites": [["Nb", "8f", 0.0833, 0.2096, 0.032], ["O", "4e", 0, 0.4497, 0.25], ["O", "8f", 0.1802, 0.1351, 0.74]], "relaxed_in": "r²SCAN", "starting_structure": "a calculated one from the Alexandria database", "slab": {"atoms": 30, "thickness_A": 12.5, "surface_cell": {"a": 5.18, "b": 5.24, "gamma": 90.0}}}, "values": {"surface_energy_J_per_m2": 1.36, "work_function_eV": 4.1, "tensile_surface_stress_averaged_over_directions_N_per_m": 1.3, "outer_atoms_move_out_from_slab_middle_A": {"O": -0.02}}, "ground_state": {"method": "r²SCAN", "program": "dft", "energy_above_hull_meV_per_atom": 39, "magnetic_order": "none"}, "notes_on_the_results": {"notes": ["The remaining notes are on the crystal's structure and ground state.", "The crystal lies 39 meV per atom above another structure of this formula, one built by analogy with a form of TiNb₃O₆, in space group R-3."]}, "run_times": {"this_property": ["The learned potential PET-OMat, first guess at the structure, which DFT may not use (10 atoms): 7 s on 4 vCPUs (Intel Xeon).", "The learned potential PET-OMat, screening and relaxations of candidate slabs, 3 runs (at most 112 atoms): from 50 s (1 face) to 2.8 min (15 faces) on 16 vCPUs, summing to 4.8 min.", "r²SCAN relaxation in a fixed cell, 3 runs (30 atoms, 49 k-points, cell with vacuum): from 19 s (6 steps) to 42 s (9 steps) on 16 vCPUs (AMD EPYC), summing to 95 s.", "r²SCAN single point, 6 runs: from 21 s (10 atoms, 1,815 k-points) to 44 s (30 atoms, 121 k-points, cell with vacuum) on 16 vCPUs, summing to 3.4 min.", "Together these used 2.6 vCPU-hours.", "These runs were for 3 cuts of its faces together."]}}